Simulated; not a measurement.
{"formula": "MgCuIn3", "space_group": "P2_1/c", "property": "Bader charges", "method": {"name": "r²SCAN, with Bader's analysis of the density", "program": "our DFT code", "known_error": "In our tests on over 100 crystals, our DFT code's and VASP's mean charges of an element differed by 0.01 e in the median, and by about 0.3 e at most, in perchlorates, where our DFT code's match a calculation with all the electrons."}, "notes": ["Sites are numbered by element in the order of the structure's list, and are given only where an element's atoms differ by 0.05 e or more.", "A Bader charge is not an oxidation state: in a salt it's usually smaller, and in an alloy it also counts how the atoms share the space.", "Our own script averages the atoms' charges, and gives any maximum of the density on a bond between two like atoms of a non-metal or metalloid to those atoms.", "Electrons between the atoms, as in an electride, count as an atom's unless the density has a maximum there."], "values": {"mean_charges_e": {"Mg": 1.54, "Cu": -0.75, "In": -0.26}, "charges_of_unlike_sites_e": {"In1": -0.59, "In2": -0.18, "In3": -0.03}, "mean_basin_volumes_Å3": {"Mg": 6.7, "Cu": 19.6, "In": 26.2}}, "structure": {"cell": {"a": 8.034, "b": 5.809, "c": 9.406, "beta": 107.26}, "sites": [["Mg", "4e", 0.1229, 0.2469, 0.1556], ["Cu", "4e", 0.1967, 0.0018, 0.4202], ["In", "4e", 0.1295, 0.7454, 0.1583], ["In", "4e", 0.3064, 0.0192, 0.9531], ["In", "4e", 0.4947, 0.5024, 0.1684]], "relaxed_in": "r²SCAN", "starting_structure": "a calculated one from the Alexandria database"}, "ground_state": {"method": "r²SCAN", "program": "our DFT code", "energy_above_hull_meV_per_atom": 62, "magnetic_order": "none"}, "run_times": {"this_property": ["Our DFT code, r²SCAN single point with Bader charges (20 atoms, 240 k-points): 36 s on 16 vCPUs (Intel Xeon)."]}}